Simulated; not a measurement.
{"formula": "Mg6RuTe2", "space_group": "P-62m", "property": "relaxed structure and formation energy", "method": {"name": "r²SCAN", "program": "dft", "known_error": "On compounds other than oxides and halides in our tests, it missed measured formation enthalpies by 0.06 eV per atom and volumes by 1.6% on average. Its competing phases and elements may have used any of our builds. Put on one zero, their energies agreed within 0.13 meV per atom in nine of ten, but about one magnetic run in fifty ended in another state."}, "notes": ["A learned potential took the relaxation's first steps, and DFT finished it. No distortion of lower symmetry was looked for, except any that an order of spins or orbitals brings, so the crystal may be unstable against one.", "The values with spin–orbit coupling rest on a further run, with no atom moved and the spins started along c. All the others leave it out.", "The hull is built from a list of measured and predicted phases of these elements, in the same method. Most of those were relaxed by a learned potential and then loosely by DFT, which in a few left the potential's cell as it was.", "In our tests the cohesive energies of 22 transition metals missed by 0.4 eV per atom on average, and a compound carries its elements' errors in proportion.", "The states at the Fermi level are averaged over about 0.1 eV.", "A label such as Mg1 counts that element's sites, in the structure's order.", "The formation energy is relative to hcp Mg, hcp Ru and trigonal Te.", "Our list of phases has no other structure of this formula, so none was compared.", "The magnetic orders were compared without spin–orbit coupling, which is strong on Ru, and can change which is lowest.", "r²SCAN can give a metal moments that are too large, or that the real one lacks, and can choose the wrong order."], "caution": "Some of these results are doubtful; see the notes after them.", "values": {"formation_energy_eV_per_atom": -0.391, "energy_above_hull_meV_per_atom": 119, "cohesive_energy_eV_per_atom": 2.74, "band_gap_eV": 0.0, "states_at_fermi_level_per_eV_per_atom": 0.19, "unenhanced_sommerfeld_coefficient_mJ_per_K2_per_mol_of_atoms": 0.45, "density_g_per_cm3": 4.1, "volume_Å3_per_atom": 22.6, "magnetic_order": "ferromagnetic", "kind_of_order_is_decided_in_this_method": false, "net_moment_μB_per_formula_unit": 0.15, "formation_energy_with_spin_orbit_eV_per_atom": -0.387, "band_gap_with_spin_orbit_eV": 0.0, "states_at_fermi_level_with_spin_orbit_per_eV_per_atom": 0.2, "dimensions_of_bonding": 3, "is_polar": false, "nearest_neighbours_Å": {"Mg–Ru": 2.68, "Mg–Te": 3.02}, "neighbours": {"Mg1": "1 Ru at 2.69 Å, 4 Mg at 3.10 Å and 4 Te at 3.19 Å", "Mg2": "2 Ru at 2.68 Å (96° apart), 2 Te at 3.02 Å and 6 Mg (4 at 3.10 and 2 at 3.11 Å)", "Ru": "9 Mg (6 at 2.68 and 3 at 2.69 Å) [tricapped trigonal prism]", "Te": "9 Mg (3 at 3.02 and 6 at 3.19 Å)"}, "shortest_distances_of_other_pairs_Å": {"Ru–Ru": 3.98}, "lowest_mixture_of_other_formulas": [{"formula": "MgTe", "space_group": "P6_3mc", "share_of_atoms": 0.444, "formation_energy_eV_per_atom": -1.061, "structure_is_from": "the Materials Project"}, {"formula": "Mg3Ru2", "space_group": "P4_132", "share_of_atoms": 0.278, "formation_energy_eV_per_atom": -0.138, "structure_is_from": "the Materials Project"}, {"formula": "Mg", "share_of_atoms": 0.278}], "energy_above_that_mixture_meV_per_atom": 119}, "structure": {"cell": {"a": 7.679, "c": 3.982}, "sites": [["Mg", "3f", 0.35, 0, 0], ["Mg", "3g", 0.7663, 0, 0.5], ["Ru", "1a", 0, 0, 0], ["Te", "2d", "1/3", "2/3", 0.5]], "relaxed_in": "r²SCAN", "before_relaxation": {"source": "a calculated one from the Alexandria database", "space_group": "P-62m", "cell": {"a": 7.738, "c": 3.974}, "sites": [["Mg", "3f", 0.3513, 0, 0], ["Mg", "3g", 0.7637, 0, 0.5], ["Ru", "1a", 0, 0, 0], ["Te", "2d", "1/3", "2/3", 0.5]]}}, "notes_on_the_results": {"notes": ["Through its 4 Te, Mg1 shares edges with 8 Mg, and corners with 16 Mg (Mg–Te–Mg 60 to 140°). Through its 2 Te, Mg2 shares edges with 2 Mg, and corners with 12 Mg (Mg–Te–Mg 60 to 140°). That count leaves out Ru.", "The magnetic order is undecided, since the lowest states are too close to rank with confidence.", "It has no gap, as the valence and conduction bands overlap, by at least 0.66 eV.", "With spin–orbit coupling it has no gap, as the valence and conduction bands, of both spins together, overlap by at least 0.63 eV. Without it there is none, as they overlap by at least 0.66 eV. The two overlaps come from different k-points, so a change in them needn't all be the coupling's."]}, "run_times": {"relaxation_and_ground_state": ["The learned potential PET-MAD, first guess at the structure, which DFT may not use (9 atoms): 11 s on 4 vCPUs (AMD EPYC).", "r²SCAN single point, 8 runs (9 atoms): from 10 s (54 k-points, spin-polarised) to 40 s (250 k-points, spin-polarised, light settings) on 4 vCPUs, summing to 3.6 min.", "r²SCAN single point, 6 runs (spin-polarised): from 14 s (18 atoms, 5×5×5 k-mesh, light settings) to 78 s (36 atoms, 108 k-points, light settings) on 16 vCPUs (Intel Xeon), summing to 3.7 min.", "r²SCAN relaxation (9 atoms, 225 k-points, spin-polarised, 6 steps): 22 s on 16 vCPUs (Intel Xeon).", "r²SCAN single point with band energies, 5 runs (9 atoms, 624 k-points, spin-polarised): from 16 s (bands at 128 k-points) to 95 s (bands at 345 k-points) on 16 vCPUs, summing to 3.0 min.", "r²SCAN single point with density of states (9 atoms, 128 k-points, 1,024-point k-mesh for the density of states, spin-polarised): 21 s on 16 vCPUs (Intel Xeon).", "r²SCAN+SOC single point with density of states (9 atoms, 128 k-points, 1,024-point k-mesh for the density of states): 27 s on 16 vCPUs (Intel Xeon).", "r²SCAN+SOC single point with band energies (9 atoms, 128 k-points, bands at 16 k-points): 13 s on 16 vCPUs (Intel Xeon).", "Together these used 2.4 vCPU-hours."]}}